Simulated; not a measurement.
{"material": "amorphous Si₇₀Y₃₀ oxide", "family": "silicate glasses and oxynitrides", "design": {"base": "Si", "second": "Y", "second_percent": 30, "third": null, "third_percent": 0, "fourth": null, "fourth_percent": 0, "nitrogen": 0}, "nominal_atomic_percent": {"O": 64.91, "Si": 24.56, "Y": 10.53}, "method": "One cell of this glass, which learned potentials quenched from the melt and DFT then relaxed. One cell's values scatter about the glass's. Springs kept the hot anions from pairing. So fast a quench leaves more disorder than a real glass has, and the composition may really crystallise or unmix. VASP then calculated the cells in r²SCAN+rVV10 at one k-point, without spin. A cell counts as relaxed if no force is over 0.15 eV/Å. A learned potential proposes how the ions follow a strain or a field, and directions in which it slides are pinned. That can leave one cell's modulus a fifth too high. The moduli are Voigt's averages, an upper bound. Neighbours are counted within 1.32 times the cation's usual distance to its three nearest anions, and their means are over the cations. The mean bond length averages each kind of bond's median. The formation energy is from the elements' crystals and molecules, whose runs had their own cutoff and k-meshes, with no correction. The electrons' responses are plain r²SCAN's. The spectrum is of independent electrons on a finer mesh, with the empty bands raised by HSE06's shift. Tauc's line is fitted where α is 30,000 to 200,000 per cm, and no gap is given where it ends well below the cells' lowest transitions. The index is at 633 nm, from ε∞ in a finite field, with that spectrum's dispersion.", "check_against_measurements": {"summary": "Against measurements on dense films and bulk glasses of oxides and oxynitrides, this method's mean error, and its root-mean-square error in a change, were: density 1% low and 5% (45 cases); Young's modulus 18% low and 21% (29 cases); index 1% high and 3% (34 cases); dielectric constant κ 3% low and 37% (76 cases); Tauc gap 13% low and 23% (31 cases, and 1 with no value). Over amorphous materials of all sorts, they were 1% high and 2% for 50 bond lengths, and 1% high and 13% for 53 coordination numbers. No formation energy or thermal conductivity was compared.", "properties": {"density": {"bar": "met", "least_change_taken_as_resolved": "12%"}, "Young's modulus": {"bar": "missed, with an error in a change of 21% (23% among films), against a bar of 11% and 64% for predicting no change", "least_change_taken_as_resolved": "26%"}, "refractive index": {"bar": "missed, with an error in a change of 4.1% among films, against a bar of 3.5% and 19% for predicting no change", "least_change_taken_as_resolved": "7%"}, "dielectric constant κ": {"bar": "missed, with an error in a change of 37% (45% among films), against a bar of 15% and 90% for predicting no change", "least_change_taken_as_resolved": "45%"}, "Tauc gap": {"bar": "missed, with an error in a change of 23%, against a bar of 9% and 39% for predicting no change", "least_change_taken_as_resolved": "26%"}, "mean bond length": {"bar": "missed, with an error in a change of 2.7% among films, against a bar of 2% and 22% for predicting no change", "least_change_taken_as_resolved": "4%"}, "mean coordination number": {"bar": "missed, with an error in a change of 13% (15% among films), against a bar of 10% and 69% for predicting no change", "least_change_taken_as_resolved": "17%"}}}, "atoms_in_the_cell": {"O": 65, "Si": 25, "Y": 10}, "density_g_per_cm3": 3.311, "mean_coordination": 4.743, "mean_bond_length_angstrom": 1.905, "formation_energy_ev_per_atom": -3.219, "failures": ["It gave no elastic constants. They came out unstable, which this method's noise can cause."], "structure_from_the_learned_potential": {"cubic_cell_side_angstrom": 11.005, "positions_angstrom": {"O": [[8.806, 9.066, 6.17], [3.616, 1.416, 3.448], [0.384, 7.267, 2.338], [8.548, 3.97, 5.942], [9.035, 8.766, 9.049], [8.272, 4.645, 8.61], [7.37, 6.25, 5.881], [6.438, 3.224, 7.32], [7.061, 7.057, 2.042], [2.013, 3.425, 10.928], [1.15, 10.872, 1.077], [1.781, 2.631, 2.3], [4.826, 7.062, 0.061], [10.203, 1.309, 0.395], [9.849, 6.181, 5.6], [6.536, 5.048, 10.598], [5.162, 8.901, 2.097], [4.156, 9.603, 10.807], [4.593, 4.759, 1.311], [10.641, 0.401, 6.279], [5.727, 4.338, 4.947], [7.002, 8.718, 4.134], [8.437, 10.947, 4.415], [0.344, 7.758, 10.011], [3.46, 7.812, 6.369], [6.274, 8.158, 7.216], [9.687, 9.028, 0.727], [3.641, 9.888, 4.769], [8.477, 3.322, 10.914], [10.764, 10.374, 9.743], [1.884, 5.824, 0.727], [5.224, 6.814, 3.776], [2.457, 3.443, 8.355], [1.803, 9.989, 6.572], [2.456, 5.901, 3.236], [1.252, 1.343, 9.633], [0.432, 4.159, 3.999], [9.484, 8.843, 3.449], [10.791, 6.562, 7.795], [0.054, 4.064, 6.854], [8.908, 6.012, 10.925], [1.468, 5.877, 5.651], [3.783, 1.834, 10.11], [5.982, 2.846, 2.406], [1.8, 1.509, 5.47], [8.912, 2.117, 7.545], [6.929, 2.002, 5.124], [4.127, 5.056, 7.128], [4.124, 4.86, 9.743], [0.953, 10.529, 4.002], [4.42, 2.134, 5.885], [6.3, 10.542, 5.827], [2.907, 3.764, 4.631], [2.166, 6.138, 8.663], [6.182, 0.308, 3.262], [10.873, 4.113, 1.428], [5.337, 0.922, 0.925], [6.715, 10.502, 8.331], [2.846, 8.093, 1.642], [0.196, 5.054, 9.949], [7.981, 0.865, 9.963], [10.355, 1.984, 3.288], [4.32, 10.057, 7.418], [8.415, 5.257, 3.534], [7.971, 1.243, 1.563]], "Si": [[1.846, 4.949, 4.379], [10.163, 8.882, 10.206], [6.123, 7.925, 3.023], [6.893, 0.466, 4.688], [8.039, 3.466, 7.468], [5.007, 5.458, 10.922], [8.626, 1.727, 0.122], [2.398, 2.486, 9.636], [6.404, 1.35, 2.046], [5.908, 9.726, 7.174], [8.111, 4.794, 10.295], [3.228, 4.91, 8.393], [0.938, 4.589, 0.298], [0.668, 6.41, 9.176], [0.471, 0.466, 10.748], [0.109, 5.596, 6.48], [8.47, 9.276, 4.605], [4.268, 8.374, 0.794], [3.29, 9.366, 6.262], [1.849, 6.814, 2.021], [1.041, 0.001, 5.58], [3.178, 2.167, 4.823], [0.335, 3.122, 2.684], [5.797, 2.998, 5.818], [8.488, 5.401, 5.116]], "Y": [[3.78, 2.681, 1.435], [10.266, 10.741, 2.498], [6.233, 4.969, 2.906], [8.942, 10.947, 8.123], [5.245, 0.188, 9.892], [5.105, 6.523, 5.984], [9.297, 7.048, 1.87], [10.347, 2.488, 5.643], [8.434, 7.387, 7.439], [2.963, 10.365, 2.903]]}}, "structure_relaxed_by_dft": {"cubic_cell_side_angstrom": 10.968, "positions_angstrom": {"O": [[8.764, 9.035, 6.186], [3.603, 1.402, 3.439], [0.39, 7.243, 2.362], [8.519, 3.973, 5.927], [8.994, 8.724, 9.039], [8.239, 4.667, 8.584], [7.349, 6.254, 5.835], [6.409, 3.235, 7.308], [7.044, 7.051, 2.024], [1.999, 3.407, 10.884], [1.177, 10.826, 1.076], [1.764, 2.617, 2.293], [4.807, 7.045, 0.045], [10.202, 1.313, 0.391], [9.824, 6.174, 5.566], [6.524, 5.024, 10.607], [5.147, 8.895, 2.065], [4.099, 9.584, 10.745], [4.55, 4.742, 1.305], [10.583, 0.396, 6.277], [5.711, 4.325, 4.907], [6.968, 8.693, 4.13], [8.419, 10.912, 4.419], [0.353, 7.73, 10.0], [3.437, 7.764, 6.364], [6.241, 8.115, 7.204], [9.661, 9.014, 0.746], [3.611, 9.84, 4.752], [8.466, 3.313, 10.873], [10.746, 10.328, 9.708], [1.865, 5.808, 0.714], [5.188, 6.8, 3.731], [2.444, 3.435, 8.307], [1.771, 9.928, 6.565], [2.467, 5.874, 3.219], [1.264, 1.326, 9.578], [0.425, 4.154, 3.986], [9.452, 8.805, 3.458], [10.752, 6.557, 7.769], [0.052, 4.059, 6.835], [8.897, 6.011, 10.896], [1.477, 5.871, 5.634], [3.788, 1.844, 10.07], [5.984, 2.837, 2.386], [1.788, 1.491, 5.471], [8.881, 2.119, 7.532], [6.917, 2.003, 5.125], [4.118, 5.024, 7.064], [4.133, 4.838, 9.683], [0.931, 10.489, 3.997], [4.403, 2.119, 5.883], [6.274, 10.504, 5.818], [2.897, 3.744, 4.618], [2.17, 6.122, 8.632], [6.17, 0.301, 3.257], [10.817, 4.102, 1.422], [5.328, 0.905, 0.922], [6.689, 10.453, 8.316], [2.836, 8.066, 1.634], [0.186, 5.029, 9.896], [7.98, 0.855, 9.92], [10.297, 1.977, 3.284], [4.289, 10.02, 7.392], [8.401, 5.231, 3.5], [7.973, 1.218, 1.557]], "Si": [[1.845, 4.934, 4.367], [10.132, 8.852, 10.185], [6.098, 7.916, 2.998], [6.874, 0.468, 4.686], [8.014, 3.471, 7.452], [4.984, 5.438, 10.882], [8.624, 1.719, 0.116], [2.398, 2.481, 9.588], [6.402, 1.334, 2.037], [5.878, 9.683, 7.159], [8.099, 4.79, 10.274], [3.227, 4.894, 8.339], [0.921, 4.567, 0.288], [0.671, 6.394, 9.144], [0.497, 0.454, 10.707], [0.113, 5.592, 6.456], [8.439, 9.238, 4.615], [4.242, 8.359, 0.77], [3.26, 9.318, 6.248], [1.847, 6.789, 2.015], [1.018, 10.956, 5.577], [3.163, 2.148, 4.817], [0.317, 3.111, 2.675], [5.772, 3.0, 5.804], [8.465, 5.393, 5.082]], "Y": [[3.768, 2.661, 1.433], [10.213, 10.707, 2.497], [6.219, 4.956, 2.867], [8.911, 10.894, 8.072], [5.23, 0.196, 9.855], [5.087, 6.504, 5.931], [9.273, 7.031, 1.884], [10.301, 2.478, 5.624], [8.392, 7.342, 7.447], [2.931, 10.322, 2.88]]}}, "run_times": ["melt and quench on the learned potential PET-MAD-S 1.6 (with VASP's single points, to correct its pressure), 6 runs (97 to 102 atoms): 4,743 to 5,230 s each on 4 vCPUs (Intel Xeon).", "r²SCAN+rVV10 relaxation in VASP, 6 runs (97 to 102 atoms): 243 to 2,126 s each on 16 vCPUs (AMD EPYC, Intel Xeon).", "r²SCAN response to a field in VASP, 4 runs (97 atoms): 1,124 to 2,224 s each on 16 vCPUs (AMD EPYC).", "r²SCAN+rVV10 force constants in VASP, 4 runs (97 atoms): 371 to 760 s each on 16 vCPUs (AMD EPYC, Intel Xeon).", "r²SCAN+rVV10 elastic constants in VASP, 5 runs (97 to 102 atoms): 718 to 1,351 s each on 16 vCPUs (AMD EPYC).", "HSE06 levels in VASP, 4 runs (97 atoms): 129 to 435 s each on 16 vCPUs (AMD EPYC, Intel Xeon).", "r²SCAN optical spectrum in VASP, 4 runs (97 atoms): 457 to 766 s each on 16 vCPUs (AMD EPYC, Intel Xeon).", "r²SCAN response to a field in VASP (again, by damped steps, as the Born charges had missed their sum rule) (97 atoms): 3,181 s on 16 vCPUs (AMD EPYC).", "r²SCAN+rVV10 elastic constants in VASP, with no result: 1,025 s on 16 vCPUs (Intel Xeon)."]}